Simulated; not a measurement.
{"formula": "BaMn2Bi2", "space_group": "I4/mmm", "property": "band gap and magnetic moments under pressure", "method": {"name": "r²SCAN+rVV10, from cells of slightly less and more volume with the shape and atoms relaxed, at 0 K", "program": "dft", "known_error": "In our tests of r²SCAN on nine mostly stiff crystals without moments, the gap's dE/d ln V was on average 1.0 eV from the measured one and its dE/dP 7 meV per GPa, though a soft crystal's error per GPa can be many times that, and those tests say nothing of a magnet's slopes."}, "notes": ["The remaining notes are on the crystal's structure and ground state.", "The ground state's two gaps alone don't show whether spin–orbit coupling has inverted the bands.", "Without spin–orbit coupling, the gap in r²SCAN+rVV10 of a compound of Pb, Bi or Po can be far wider than the real one, as it is in PbTe and Bi₂Te₃.", "With spin–orbit coupling a gap in r²SCAN+rVV10 is usually too narrow, unless the bands are inverted, so it needn't be nearer the real one than the gap without.", "r²SCAN+rVV10 can choose the wrong magnetic order, or give one to a crystal that really has none."], "caution": "Some of these results are doubtful; see the notes after them.", "values": {"gap_slope_with_pressure_meV_per_GPa": -61.6, "gap_slope_with_log_volume_eV": 2.44, "least_direct_gap_slope_with_log_volume_eV": 2.82, "log_moment_slope_with_log_volume": 0.22, "hydrostatic_bulk_modulus_GPa": 39.6}, "structure": {"cell": {"a": 4.479, "c": 14.611}, "sites": [["Ba", "2a", 0, 0, 0], ["Mn", "4d", 0, 0.5, 0.25], ["Bi", "4e", 0, 0, 0.3679]], "relaxed_in": "r²SCAN+rVV10", "starting_structure": "a calculated one from the Materials Project"}, "ground_state": {"method": "r²SCAN+rVV10", "program": "dft", "energy_above_hull_meV_per_atom": 0, "band_gap_eV": 0.42, "band_gap_with_spin_orbit_eV": 0.2, "magnetic_order": "antiferromagnetic"}, "notes_on_the_results": {"notes": ["With 2% less and more volume (steps of 0.02 in ln V), and the shape and atoms relaxed, in the same magnetic order, the pressure changes by +0.83 and −0.76 GPa, which is a bulk modulus of 39.6 GPa. Each 1% of volume changes a by 0.32% and c by 0.37%.", "The r²SCAN+rVV10 gap changes by −49 meV when squeezed and by +49 meV when stretched, so dE/d ln V is 2.44 eV and dE/dP is −61.6 meV per GPa.", "The least direct gap changes by −57 meV when squeezed and by +56 meV when stretched, so its dE/d ln V is 2.82 eV and its dE/dP is −71.1 meV per GPa.", "The integral of the spin density's size, which is 1.87 μB per atom, changes by −0.46% when squeezed and by +0.43% when stretched, so d ln m/d ln V is 0.22.", "Spin–orbit coupling more than halves the gap in r²SCAN+rVV10, so these values, which leave it out, may be far off."]}, "run_times": {"this_property": ["r²SCAN+rVV10 relaxation in a fixed cell, 5 runs (5 atoms, 288 k-points, spin-polarised): from 9 s (1 step) to 15 s (2 steps) on 16 vCPUs (AMD EPYC), summing to 60 s.", "r²SCAN+rVV10 single point with band energies, 3 runs (5 atoms, 288 k-points, bands at 41 k-points, spin-polarised): 29 s each on 4 vCPUs (AMD EPYC), summing to 87 s.", "Together these used 22 vCPU-minutes."]}}